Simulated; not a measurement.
{"formula": "CuAuSe2S2", "space_group": "P2_1/m", "property": "refractive index and optical absorption", "method": {"name": "r²SCAN by independent particles, moved to HSE06's gap, without excitons, local fields, phonons or spin–orbit coupling", "program": "dft", "known_error": "In our tests on 54 crystals with direct gaps over 1.2 eV, it missed the refractive index measured below the gap by 3% on average, while Abbe numbers were about a quarter too high, and absorption near the edge was often only half the measured."}, "notes": ["Local fields, which are strong in a molecule or a molecular ion, would lower the index most along its bonds, and can halve the birefringence. If p, d or f levels of Au form a band edge, spin–orbit coupling mixes them, which can brighten a weak or forbidden transition, though not one that parity forbids, and can shrink the spread between polarisations.", "The onsets share the error of HSE06's gap. In our tests on 80 compounds of Cu or Ag, HSE06 missed the measured gap by 0.35 eV on average, and was usually too narrow.", "Coordinates of k are in the reciprocal axes of the conventional cell.", "The remaining notes are on the crystal's structure and ground state.", "r²SCAN puts Cu's and Ag's filled d levels too high, so such a compound's gap is typically 0.6 to 1.1 eV too narrow, and can close."], "values": {"refractive_index_at_long_wavelengths": 3.67, "electronic_permittivity": 13.4, "refractive_index_at_589_nm": 4.5, "refractive_index_at_589_nm_by_polarisation": {"at 20° from a": 3.48, "along b": 4.11, "at 17° from c": 5.69}, "birefringence_at_long_wavelengths": 0.851, "birefringence_at_589_nm": 2.207, "abbe_number": null, "onset_of_direct_absorption_at_1_per_μm_eV": 1.23, "onset_above_band_gap_eV": 0.55, "onset_of_direct_absorption_at_10_per_μm_eV": 1.7, "direct_absorption_at_589_nm_per_μm": 55, "efficiency_of_an_ideal_solar_cell_0.5_μm_thick_by_direct_absorption_percent": 13.1}, "structure": {"cell": {"a": 4.376, "b": 7.243, "c": 7.947, "beta": 92.81}, "sites": [["Cu", "2e", 0.4926, 0.25, 0.34], ["Au", "2a", 0, 0, 0], ["Se", "4f", 0.1118, 0.5031, 0.3101], ["S", "2e", 0.5849, 0.25, 0.6278], ["S", "2e", 0.6802, 0.25, 0.0744]], "relaxed_in": "r²SCAN", "starting_structure": "a calculated one from the Open Quantum Materials Database"}, "ground_state": {"method": "r²SCAN", "program": "dft", "energy_above_hull_meV_per_atom": 42, "magnetic_order": "none"}, "notes_on_the_results": {"notes": ["Every transition is moved up by 0.53 eV, which makes the least direct gap 1.17 eV, as in HSE06. The band gap in HSE06 is 0.67 eV, and without phonons nothing is absorbed between the two.", "The transition across r²SCAN's least direct gap, at a point near k = (0, 0.16, 0), is weak: its Kane energy 2|p|²/m is 0.20 eV, as a mean over polarisations. The first transition at that point whose mean Kane energy is 1 eV or more lies 0.96 eV higher.", "Some polarisation reaches 1 per μm at 1.19 eV, and at 1.50 eV all of them do, a spread of 0.30 eV. The first polarisation lies along b and the last nearly perpendicular to the ab plane, 90° apart. In between, the strongest absorption falls back to 1.7 per μm, at 1.38 eV.", "Up to 8 eV, the mean ε₂, smoothed, has peaks of 21 at 2.1 eV and 8.3 at 4.8 eV.", "Light of 589 nm lies above the direct gap, so the index there is the real part of a complex one, which we haven't tested and which can change fast with the wavelength. The mean index doesn't rise from 656 nm to 486, where it is 5.13 and 3.13, so it has no Abbe number.", "Sunlight (AM1.5G) offers 61.1 mA/cm² above the band gap of 0.67 eV, of which a film 500 nm thick on a mirror, with no reflection at its front, absorbs 36.9 by direct transitions. With only the radiative loss of a perfect absorber with that gap, a film's efficiency would be 13.1%. With so indirect a gap a real film also absorbs with a phonon's help, as silicon does, and could be far more efficient."]}, "run_times": {"this_property": ["HSE06 single point with band energies (12 atoms, 72 k-points, bands at 8 k-points): 60 s on 16 vCPUs (AMD EPYC).", "HSE06 single point (12 atoms, 72 k-points): 2.9 min on 16 vCPUs (AMD EPYC).", "r²SCAN single point with independent-particle optics, 2 runs (12 atoms, 128 k-points): 42 s (1 k-point for the optics, 18 empty bands) and 32 min (49 empty bands) on 4 vCPUs (AMD EPYC).", "Together these used 3.2 vCPU-hours."]}}